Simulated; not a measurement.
{"formula": "BaSm2ZnO5", "space_group": "Pnma", "property": "relaxed structure and ground state", "method": {"name": "RPBE", "program": "our DFT code", "in_general": "The crystal is relaxed with density functional theory in our DFT code, a plane-wave PAW code, using RPBE, a GGA functional, with spin. DFT starts from a learned potential's guess (PET-MAD or PET-OMat) where that lies near the starting structure, and from the starting structure too where the guess goes far. A few collinear magnetic orders are tried wherever a moment survives, and the relaxation keeps the starting symmetry unless such an order lowers it. All this is at 0 K, for perfectly ordered crystals, without zero-point energy, spin–orbit coupling, a Hubbard U or long-range dispersion forces.", "caveats": ["Holding 4f in the core can leave false steps in formation energy against La and Lu, which keep it in the valence. We haven't measured them in RPBE. A frozen 4f shell overstates the lanthanides' contraction. In our r²SCAN tests against measured cells, insulators' volumes were typically 2% too large with Pr or Nd and 1 to 2% too small with Dy to Tm, against 0.5% too large with Y, La or Lu.", "Our PAW files hold the 4f electrons of Sm in the core, as those of a trivalent ion, so its 4f moments and levels are left out unless a method treats that shell by name."]}, "notes": ["Sm is calculated as trivalent, with its 4f electrons held in the core, so their moment and levels are left out. Its PAW file is pslibrary's, regenerated by Quantum ESPRESSO 7.5's atomic code with an added f projector that was set by agreement with VASP.", "Holding 4f in the core can leave false steps in formation energy against La and Lu, which keep it in the valence. We haven't measured them in RPBE. A frozen 4f shell overstates the lanthanides' contraction. In our r²SCAN tests against measured cells, insulators' volumes were typically 2% too large with Pr or Nd and 1 to 2% too small with Dy to Tm, against 0.5% too large with Y, La or Lu."], "values": {"volume_Å3_per_atom": 15.42, "density_g_per_cm3": 6.98, "formation_energy_eV_per_atom": -2.616, "band_gap_eV": 3.05, "least_direct_gap_eV": 3.05, "magnetic_order_without_4f_moments": "none"}, "structure": {"cell": {"a": 12.771, "b": 5.902, "c": 7.364}, "sites": [["Ba", "4c", 0.0999, 0.25, 0.0765], ["Sm", "4c", 0.2081, 0.25, 0.6155], ["Sm", "4c", 0.4254, 0.25, 0.898], ["Zn", "4c", 0.3508, 0.25, 0.3073], ["O", "4c", 0.4027, 0.25, 0.5661], ["O", "8d", 0.0667, 0.5047, 0.6638], ["O", "8d", 0.2241, 0.0036, 0.3508]], "relaxed_in": "RPBE", "starting_structure": "a measured one from the Crystallography Open Database", "before_relaxation": {"space_group": "Pnma", "cell": {"a": 12.588, "b": 5.812, "c": 7.204}, "sites": [["Ba", "4c", 0.0988, 0.25, 0.0754], ["Sm", "4c", 0.208, 0.25, 0.6186], ["Sm", "4c", 0.425, 0.25, 0.8965], ["Zn", "4c", 0.3501, 0.25, 0.311], ["O", "4c", 0.4004, 0.25, 0.5663], ["O", "8d", 0.0708, 0.5226, 0.6692], ["O", "8d", 0.2174, 0.002, 0.3566]]}}, "measured": ["Measured at an unlisted temperature: a = 12.588 Å, b = 5.812 Å and c = 7.204 Å (Kaduk et al., Journal of Research of the National Institute of Standards and Technology, 1999; COD 1521347). The relaxed volume is 5.3% larger. In the measured cell, the relaxed fractional coordinates put every atom within 0.13 Å of its measured place."], "notes_on_the_results": {"notes": ["Relaxed BaSm₂ZnO₅: space group Pnma, 36 atoms in the primitive cell, 15.42 Å³ per atom, 6.98 g/cm³", "Neighbours: Ba has 11 O at 2.73 to 3.42 Å and 1 Zn at 3.29 Å. Sm1 and Sm2 have 7 O at 2.38 to 2.51 Å and 1 Zn at 2.91 to 3.16 Å. Zn has 5 O (1 at 2.02, 2 at 2.08 and 2 at 2.20 Å) and 2 Sm at 2.91 and 3.16 Å [ZnO₅ square pyramid]. O1 has 1 Zn at 2.02 Å, 2 Sm at 2.46 and 2.51 Å and 3 Ba (1 at 2.73 and 2 at 2.95 Å). O2 and O3 have 1 Zn at 2.08 to 2.20 Å, 3 Sm at 2.38 to 2.45 Å and 2 Ba at 2.95 to 3.42 Å. The shortest Sm–Sm distance is 3.47 Å and Ba–Sm 3.67 Å.", "Formation energy: −2.616 eV per atom, from bcc Ba (space group Im-3m), rhombohedral Sm (space group R-3m), hcp Zn (space group P6_3/mmc) and O₂ molecules.", "Magnetism: no moments survive from a start with parallel spins. Sm's 4f moment is left out, since its 4f electrons are held in the core.", "Band gap (RPBE): 3.05 eV, direct, at Γ."]}, "run_times": {"this_calculation": ["The learned potential PET-OMat, first guess at the structure, which DFT may not use (36 atoms): 8 s on 4 vCPUs (Intel Xeon).", "Our DFT code, RPBE single point (36 atoms, 16 k-points, spin-polarised): 39 s on 4 vCPUs (AMD EPYC).", "Our DFT code, RPBE single point (36 atoms, 105 k-points): 11 s on 16 vCPUs (AMD EPYC).", "Our DFT code, RPBE relaxation (36 atoms, 16 k-points, 7 steps): 99 s on 4 vCPUs (AMD EPYC).", "Our DFT code, RPBE single point with band energies (36 atoms, 16 k-points, bands at 58 k-points): 18 s on 16 vCPUs (AMD EPYC).", "Our DFT code, RPBE single point with band energies, 2 runs (36 atoms, 16 k-points): 31 s (bands at 12 k-points) and 32 s (bands at 15 k-points) on 4 vCPUs (AMD EPYC).", "Together these used 22 vCPU-minutes."]}}